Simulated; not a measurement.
{"material": "amorphous Bi₂₁Si₁₀Te₆₉ oxide", "nominal_atomic_percent": {"Bi": 7.25, "O": 65.46, "Si": 3.45, "Te": 23.83}, "how_its_cells_were_made": "The learned potential PET-MAD-S 1.6 cooled 6 melts of about 101 atoms (starting temperature 2800 to 3100 K) at 62 to 69 K/ps, with its pressure corrected to DFT's, to 45% of their starting temperature, and then to 300 K in a few ps. VASP, in r²SCAN+rVV10 without spin, then relaxed each glass's atoms and volume at 0 K. Springs kept the hot anions from pairing. So fast a quench leaves more disorder than a real glass has, and the composition may really crystallise or unmix.", "cell": "Number 1 of 6. One cell's values scatter about the glass's.", "atoms_in_the_cell": {"Bi": 8, "O": 66, "Si": 3, "Te": 24}, "structure": {"method": "A learned potential's quench, last relaxed in r²SCAN+rVV10 by our DFT code.", "cubic_cell_side_angstrom": 11.865, "positions_angstrom": {"Bi": [[5.17, 6.84, 7.08], [1.52, 2.21, 6.9], [3.14, 4.71, 4.26], [5.73, 10.54, 6.68], [5.45, 8.89, 0.46], [9.01, 2.79, 11.33], [8.99, 2.06, 2.84], [5.51, 0.43, 10.53]], "O": [[6.41, 10.68, 11.58], [5.36, 5.26, 4.61], [0.98, 4.26, 2.72], [4.38, 5.9, 9.14], [1.34, 2.5, 0.79], [2.45, 10.11, 9.06], [4.31, 8.78, 10.46], [2.7, 8.76, 4.96], [1.07, 9.15, 11.58], [4.95, 0.33, 1.75], [1.78, 3.89, 8.59], [7.08, 4.18, 2.87], [0.34, 0.79, 5.58], [1.18, 6.45, 4.44], [5.59, 8.45, 5.42], [8.06, 1.54, 7.6], [6.19, 9.82, 2.73], [11.65, 3.41, 10.48], [0.07, 8.72, 5.57], [8.02, 1.8, 4.88], [10.48, 3.59, 1.22], [2.43, 1.09, 8.96], [7.67, 5.09, 0.24], [10.3, 0.42, 3.47], [9.44, 3.89, 9.15], [7.72, 0.19, 2.18], [10.21, 10.9, 10.75], [0.16, 11.48, 8.72], [4.24, 2.36, 0.09], [10.55, 8.96, 2.98], [6.81, 5.29, 8.58], [7.64, 8.05, 0.37], [5.01, 0.87, 6.49], [7.06, 8.95, 7.88], [9.45, 6.66, 1.84], [4.13, 8.62, 7.79], [2.2, 6.83, 0.83], [10.91, 2.79, 4.13], [10.47, 5.23, 6.04], [7.09, 2.58, 0.73], [4.33, 3.16, 9.23], [1.12, 3.96, 5.35], [9.38, 11.02, 8.03], [7.71, 11.09, 5.79], [7.04, 6.8, 3.21], [9.39, 8.12, 9.35], [8.56, 6.8, 7.05], [11.42, 2.64, 7.73], [2.85, 4.75, 11.14], [3.6, 3.16, 5.7], [3.2, 9.35, 1.6], [0.58, 10.85, 3.62], [3.93, 2.85, 2.81], [5.99, 3.47, 6.96], [10.34, 8.31, 11.85], [9.72, 1.04, 0.77], [5.04, 10.83, 8.89], [4.4, 10.65, 4.38], [3.52, 11.63, 11.14], [3.33, 6.29, 6.02], [7.98, 5.14, 5.09], [4.78, 6.56, 11.8], [8.05, 0.66, 10.76], [9.41, 7.27, 4.59], [0.04, 6.69, 10.23], [7.0, 3.0, 9.44]], "Si": [[6.81, 5.38, 3.97], [4.01, 9.57, 9.1], [9.15, 6.08, 5.72]], "Te": [[8.68, 11.35, 0.25], [1.56, 8.5, 1.45], [11.45, 8.46, 10.27], [10.34, 0.21, 9.24], [3.35, 1.6, 1.54], [0.22, 1.03, 3.75], [0.4, 4.12, 0.83], [8.65, 7.99, 2.99], [1.86, 11.58, 10.15], [1.69, 7.48, 5.93], [4.43, 8.83, 3.96], [2.59, 3.07, 10.12], [5.36, 2.41, 5.54], [8.89, 0.66, 6.13], [3.19, 6.63, 10.83], [11.02, 9.95, 4.51], [11.58, 4.65, 4.25], [8.98, 6.86, 11.8], [6.09, 11.66, 3.16], [11.36, 4.23, 8.8], [8.88, 8.67, 7.63], [5.61, 4.51, 9.84], [7.85, 3.6, 7.8], [6.24, 4.19, 1.12]]}}, "density": {"method": "The volume that VASP's r²SCAN+rVV10 gave after the learned potential's quench.", "known_error": "It was 4% from the measured density (root mean square) in 45 oxide glasses and dense films.", "g_per_cm3": 5.84}, "thermal_conductivity": {"method": "Calculated by the harmonic theory of Allen and Feldman, in r²SCAN+rVV10 without spin, by our plane-wave PAW DFT code. That relaxed the cell's atoms again at its volume, to 0.003 eV/Å, and found its force constants by perturbation theory, at 500 eV and Γ. They were interpolated to 4×4×4 wavevectors, with the long-ranged forces of the Born charges. A mode's diffusivity sums its couplings to the others by the heat flux, and we gave that sum's delta function a Gaussian's standard deviation of 0.88 meV, which is four spacings of the lower half of the modes. The modes have Bose–Einstein statistics, and the structure is frozen at every temperature. Anharmonicity, the long free paths of sound waves, any electrons' heat and a film's interfaces are left out.", "known_error": "It usually reads low, and it failed its check on films. For about 55 bulk oxide glasses at room temperature, it gave a median 0.8 of the measured value, and 0.65 to 1.1 for eight in ten. About a quarter of those were measured as diffusivities, which we multiplied by our own heat capacities. For 19 oxide and nitride films the median was 0.8 too, but that range was 0.5 to 1.6, and it predicted the changes between one laboratory's films no better than assuming none. In–Zn and In–Ga–Zn oxides read 0.45 to 0.75, and no oxide of Hf or Zr could be checked. Other temperatures are nearly unchecked, and the cold values can be much lower still, as Si₃N₄'s was at 100 K.", "at_300_k_w_per_m_k": 0.461, "along_x_y_and_z_at_300_k_w_per_m_k": [0.5, 0.424, 0.458], "by_temperature_w_per_m_k": {"100 K": 0.28, "150 K": 0.352, "200 K": 0.401, "250 K": 0.436, "300 K": 0.461, "400 K": 0.492, "500 K": 0.509, "600 K": 0.52}}, "dielectric_response": {"method": "Perturbation theory in r²SCAN+rVV10 by our DFT code, on a shifted 2×2×2 mesh, with the ions' part from the harmonic modes at Γ. One soft mode can dominate that part in a cell.", "known_error": "These weren't themselves checked against measurements. In 356 oxide cells both constants were a median 2% above those of a method in VASP, whose static constant erred by about 25% against measured oxides. That one was 1.6 to 1.8 times too high for five of nine films with much La or Zr, and only 0.4 to 0.6 of the four highest measured constants, those of Nb₂O₅, SrTa₂O₆, LaLuO₃ and a bismuth borate.", "electronic_dielectric_constant": 4.37, "static_dielectric_constant": 24.5, "mean_born_charges_e": {"Bi": 4.53, "O": -2.22, "Si": 3.72, "Te": 4.12}}, "run_times": ["r²SCAN+rVV10 relaxation, perturbation theory with a field and Allen–Feldman sums in our DFT code (101 atoms): 770 s on 16 vCPUs (AMD EPYC)."]}